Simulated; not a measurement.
{"formula": "CsK2BiCl6", "space_group": "C2/c", "property": "electric field gradients and quadrupole couplings", "method": {"name": "r²SCAN+rVV10", "program": "dft", "known_error": "In our tests on 74 crystals, 83 quadrupole couplings of various elements lay typically 10% from the measured ones, and within 25% four times in five, though small ones can be far off."}, "notes": ["The gradients are for atoms at rest. Vzz is the tensor's principal value of largest size. A coupling is the size of eQVzz/h, for the isotope's tabulated quadrupole moment Q (Stone, IAEA, INDC(NDS)-0833, 2021, and for Bi arXiv:2503.19488). A site's number counts its element's sites in the structure's order. The gradients are calculated with harder PAW data than usual, which can change the gradients at elements other than Bi by about a tenth.", "Spin–orbit coupling is left out, which can move the gradients at and beside Bi. In our tests it moved some heavy elements' by next to nothing, and Bi's in Bi₂Se₃ by over half.", "The remaining notes are on the crystal's structure and ground state.", "Without spin–orbit coupling, the gap in r²SCAN+rVV10 of a compound of Pb, Bi or Po can be far wider than the real one, as it is in PbTe and Bi₂Te₃.", "With spin–orbit coupling a gap in r²SCAN+rVV10 is usually too narrow, so it needn't be nearer the real one than the gap without."], "caution": "The crystal's structure or ground state is in some doubt; see the notes after the results.", "values": {"sites": {"Cs": {"Vzz_1e21_V_per_m2": 3.52, "asymmetry": 0.64, "isotope": "133Cs", "quadrupole_coupling_size_MHz": 0.292, "highest_NQR_line_MHz": 0.06}, "K1": {"Vzz_1e21_V_per_m2": 0.75, "asymmetry": 0.67, "isotope": "39K", "quadrupole_coupling_size_MHz": 1.09, "highest_NQR_line_MHz": 0.587}, "K2": {"Vzz_1e21_V_per_m2": 0.85, "asymmetry": 0.77, "isotope": "39K", "quadrupole_coupling_size_MHz": 1.24, "highest_NQR_line_MHz": 0.676}, "Bi1": {"Vzz_1e21_V_per_m2": 9.99, "asymmetry": 0.45, "Vzz_axis": "towards a neighbouring Cl", "isotope": "209Bi", "quadrupole_coupling_size_MHz": 102, "highest_NQR_line_MHz": 16.7}, "Bi2": {"Vzz_1e21_V_per_m2": -11.7, "asymmetry": 0.11, "Vzz_axis": "towards a neighbouring Cl", "isotope": "209Bi", "quadrupole_coupling_size_MHz": 120, "highest_NQR_line_MHz": 19.9}, "Cl1": {"Vzz_1e21_V_per_m2": 8.88, "asymmetry": 0.06, "isotope": "35Cl", "quadrupole_coupling_size_MHz": 17.5, "highest_NQR_line_MHz": 8.78}, "Cl2": {"Vzz_1e21_V_per_m2": 8.47, "asymmetry": 0.27, "isotope": "35Cl", "quadrupole_coupling_size_MHz": 16.7, "highest_NQR_line_MHz": 8.47}, "Cl3": {"Vzz_1e21_V_per_m2": 9.06, "asymmetry": 0.09, "isotope": "35Cl", "quadrupole_coupling_size_MHz": 17.9, "highest_NQR_line_MHz": 8.96}, "Cl4": {"Vzz_1e21_V_per_m2": 7.82, "asymmetry": 0.23, "isotope": "35Cl", "quadrupole_coupling_size_MHz": 15.4, "highest_NQR_line_MHz": 7.79}, "Cl5": {"Vzz_1e21_V_per_m2": 7.66, "asymmetry": 0.2, "isotope": "35Cl", "quadrupole_coupling_size_MHz": 15.1, "highest_NQR_line_MHz": 7.62}, "Cl6": {"Vzz_1e21_V_per_m2": 7.12, "asymmetry": 0.09, "isotope": "35Cl", "quadrupole_coupling_size_MHz": 14.1, "highest_NQR_line_MHz": 7.04}}}, "structure": {"cell": {"a": 25.567, "b": 7.695, "c": 12.699, "beta": 99.02}, "sites": [["Cs", "8f", 0.0513, 0.2298, 0.9293], ["K", "8f", 0.1584, 0.1863, 0.6418], ["K", "8f", 0.1609, 0.3203, 0.2988], ["Bi", "4c", 0.25, 0.25, 0], ["Bi", "4e", 0, 0.2829, 0.25], ["Cl", "8f", 0.0596, 0.2631, 0.443], ["Cl", "8f", 0.066, 0.0414, 0.186], ["Cl", "8f", 0.065, 0.4619, 0.6971], ["Cl", "8f", 0.1738, 0.0173, 0.9264], ["Cl", "8f", 0.1707, 0.4687, 0.0261], ["Cl", "8f", 0.2496, 0.3885, 0.8004]], "relaxed_in": "r²SCAN+rVV10", "starting_structure": "a measured one from the Crystallography Open Database"}, "ground_state": {"method": "r²SCAN+rVV10", "program": "dft", "energy_above_hull_meV_per_atom": 0, "magnetic_order": "none"}, "notes_on_the_results": {"notes": ["By Löwdin's projections, Bi1's p orbital along the axis of Vzz holds 0.60 electrons, and the two across it 0.61 each on average; Bi2's p orbital along the axis of Vzz holds 0.63 electrons, and the two across it 0.60 each on average. These counts move charge from anions to cations, so they compare only between sites with like neighbours, and to about 0.03 electron. In our tests an imbalance of under 0.2 electron followed the gradient poorly.", "The remaining notes are on the crystal's structure and ground state.", "The ground state's band edges weren't searched for again with spin–orbit coupling, so its gap with that may be too wide."]}, "run_times": {"this_property": ["r²SCAN+rVV10 single point with electric field gradients (40 atoms, 36 k-points, 800 eV cutoff): 95 s on 16 vCPUs (AMD EPYC).", "r²SCAN+rVV10 single point (40 atoms, 36 k-points): 30 s on 16 vCPUs (AMD EPYC).", "Together these used 33 vCPU-minutes."]}}